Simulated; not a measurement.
{"property": "charge levels of a point defect", "host": "zinc-blende GaP", "formula": "GaP", "space_group": "F-43m", "defect": "an interstitial H", "symbol": "H_i", "method": "The defects' values and the gaps are calculated by DFT, and not measured. The main ones are the hybrid HSE06's, with r²SCAN's beside them where those were obtained. The program is the DFT code, a plane-wave PAW code, at 420 eV, with one mean-value k-point in each supercell. In every functional the cell is held at r²SCAN's lattice, and the host's sites and the distances between them are r²SCAN's. At each charge r²SCAN relaxed many starts in the small cell (sites, bonds made or broken, spins and random moves), and the best of those in the main cell. HSE06 then relaxed the best few at the charges that might be stable, with further starts where a carrier might settle on one atom. In the main cell the lowest states' energies add r²SCAN's change from that k-point to a 2×2×2 mesh. Charged cells have Kumagai and Oba's correction (Phys. Rev. B 89, 195205), by our own code, with the static permittivity. Band edges are the perfect crystal's in the same functional, a hybrid's from a coarse mesh plus r²SCAN's change to a fine one, and they aren't shifted to the measured gap. As a check of the size, r²SCAN's lowest structures were relaxed again in the large cell. There is no spin–orbit coupling, dispersion term or vibrational energy. Each run's spin is collinear and fixed. Open shells with no net spin were tried only on dangling bonds in a covalent crystal, or where some moments had turned over by themselves. Holes on separate anions were mostly tried only with parallel spins, so their net spin is undecided.", "known_error": "Against 60 measured levels of pairs, most of them in Si and none a deep one in an oxide, this method's HSE06 missed by 0.09 eV on average and by at most 0.42, so close levels or spins may be in the wrong order, and 14 of the 60 came out metastable or at or beyond a band's edge. Against 18 measured binding energies HSE06 missed by 0.21 eV on average and by at most 0.74, nearly always binding too strongly. Other functionals' values weren't checked against measurements. Levels in wide-gap oxides and nitrides are probably less sure, since they move with the share of exact exchange. The large cell moved about 95% of r²SCAN's levels and bindings by 0.09 eV or less, though it tends to move a layered host's further. Searching 61 defects again, with three times the random moves, found a lower state in HSE06 for 5 of them, by 0.2 to 0.5 eV, and at 7 of 183 stable charges.", "definitions": "Each charge has the lowest sites, shape and spin that were found for it, so a level may join states on unlike sites. Levels are thermodynamic. Stable charges, structures and unlabelled values are HSE06's. A level at or just beyond an edge is of a localised state, and may lie inside the real gap, above all where HSE06's is too narrow. Another functional's values are for the same charges, from its own valence band, and may lie outside its own gap. They're left out where no such state was obtained in it, or its lowest isn't counted. A state isn't counted if a carrier has over 30% of its weight spread on the far half of the atoms, so shallow, hydrogen-like levels are missing, and such a donor or acceptor shows as charged across the gap. Nor is one in which the host breaks down at an extreme charge, by joining its anions with more holes than the parts bring or by further atoms leaving their sites, though most that have a milder charge's shape do count, as do most pairs with v_O at +2. Such states weren't searched in full. A state's energy is its cell's less the perfect cell's, with its electrons exchanged at the valence band's top and no reservoir for its atoms. Its nearest atoms are in Å from its middle. An atom's moment is the spin in its share of the cell, which can be a neighbour's dangling bond's. A small v is a vacancy.", "notes_with_values_in_HSE06_unless_they_name_another_method": [], "band_gap_eV": {"HSE06": 2.24, "r2SCAN": 1.84}, "stable_charges_in_HSE06": [1, -1], "charge_transition_levels": [{"transition": "(+1/-1)", "above_valence_band_eV": {"HSE06": 1.29, "r2SCAN": 1.02, "r2SCAN_in_the_large_cell": 1.03}, "below_conduction_band_in_HSE06_eV": 0.95}], "levels_of_metastable_charges_between": [{"transition": "(+1/0)", "above_valence_band_eV": {"HSE06": 1.62, "r2SCAN": 1.31, "r2SCAN_in_the_large_cell": 1.31}, "below_conduction_band_in_HSE06_eV": 0.61}, {"transition": "(0/-1)", "above_valence_band_eV": {"HSE06": 0.96, "r2SCAN": 0.74, "r2SCAN_in_the_large_cell": 0.74}, "below_conduction_band_in_HSE06_eV": 1.28}], "states": [{"method": "HSE06, with r²SCAN's change to the finer mesh in its energy", "charge": 1, "stable_for_fermi_levels_eV": [0.0, 1.29], "net_spin_μB": 0, "structure": "One H lies between the sites, with 1 P at 1.42 Å. Of the host's other atoms, these have drawn apart: P–Ga from 2.36 to 3.31 Å.", "energy_eV": {"HSE06": -15.415}, "of_which_Kumagai_Oba_correction_eV": 0.113, "nearest_atoms": ["H 0.00 0.00 0.00", "P -0.81 -0.81 0.83", "Ga 1.10 1.11 -1.08", "Ga -2.05 -2.05 -0.77", "Ga 0.79 -2.05 2.07", "Ga -2.05 0.80 2.07", "P 2.18 -0.62 -2.15", "P -0.63 2.18 -2.15", "P 2.18 2.18 0.65"], "next_state_found": {"method": "HSE06", "higher_by_eV": {"HSE06": 0.45}, "net_spin_μB": 0, "structure": "One H lies between the sites, with 1 P at 1.42 Å."}}, {"method": "HSE06, with r²SCAN's change to the finer mesh in its energy", "charge": 0, "stable_for_fermi_levels_eV": null, "net_spin_μB": 1, "structure": "One H lies between the sites, with 1 P at 1.50 Å. Its largest moments, in μB, are 0.27 on Ga and 0.20 on H.", "energy_eV": {"HSE06": -13.791}, "of_which_Kumagai_Oba_correction_eV": 0}, {"method": "HSE06, with r²SCAN's change to the finer mesh in its energy", "charge": -1, "stable_for_fermi_levels_eV": [1.29, 2.24], "net_spin_μB": 0, "structure": "One H lies between the sites, with 1 Ga at 1.74 Å.", "energy_eV": {"HSE06": -12.833}, "of_which_Kumagai_Oba_correction_eV": 0.101, "nearest_atoms": ["H 0.00 0.00 0.00", "Ga -1.00 1.00 -1.00", "Ga 1.40 -1.40 -1.28", "Ga 1.40 1.28 1.40", "Ga -1.28 -1.40 1.40", "P 0.10 -0.10 -2.76", "P -2.76 -0.10 0.10", "P 0.10 2.76 0.10", "P 0.06 -0.06 2.81", "P 0.06 -2.81 0.06", "P 2.81 -0.06 0.06"], "next_state_found": {"method": "HSE06", "higher_by_eV": {"HSE06": 0.67}, "net_spin_μB": 0, "structure": "One H lies between the sites, with 1 P at 1.56 Å."}}], "search": {"charges_tried": [-3, -2, -1, 0, 1, 2, 3], "r2SCAN_relaxations_in_the_small_cell": 393, "r2SCAN_relaxations_in_the_main_cell": 30, "HSE06_relaxations": 11}, "host_crystal": {"lattice": "relaxed in r²SCAN", "primitive_cell_Å": ["2.7255 -2.7255 0.0000", "-2.7255 0.0000 -2.7255", "2.7255 2.7255 0.0000"], "atoms_Å": ["Ga 0.0000 0.0000 0.0000", "P 1.3628 -1.3628 -1.3627"], "static_permittivity_in_r2SCAN_xx_yy_zz": [11.4, 11.4, 11.4], "supercells": {"small": {"atoms": 64, "nearest_image_Å": 10.9}, "main": {"atoms": 216, "nearest_image_Å": 16.4, "matrix": [[-3, -6, -3], [-3, 0, 3], [-3, 0, -3]], "k_point": [0.23, -0.23, -0.25]}, "large": {"atoms": 512, "nearest_image_Å": 21.8}}}, "run_times": ["search of many r²SCAN relaxations, four at a time, in the small cell, 7 runs (65 atoms): 606 to 1,627 s each on 16 vCPUs (AMD EPYC).", "r²SCAN relaxation, in the main cell, 31 runs: 4 to 13 s each on one H100.", "HSE06 band edges, in the primitive cell (2 atoms): 6 s on 32 vCPUs (AMD EPYC).", "r²SCAN band edges, in the primitive cell, 2 runs (2 atoms): 5 to 24 s each on 32 vCPUs (AMD EPYC).", "HSE06 relaxation, in the main cell, 12 runs: 10 to 36 s each on one H100.", "r²SCAN single point, in the main cell on 2×2×2 k-points, 13 runs: 7 to 13 s each on one H100.", "r²SCAN single point, in the main cell, 5 runs: 4 to 6 s each on one H100.", "r²SCAN relaxation, in the large cell, 4 runs: 11 to 22 s each on one H100."]}